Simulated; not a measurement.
{"defect": "one of the stack's own As–As bonds", "passivant": "H and F", "place": "1.2 Å into the In₀.₅Ga₀.₅As from interface 1, the upper As-terminated (001) face of In₀.₅Ga₀.₅As under Al₂O₃", "stack": "Al₂O₃ on As-terminated In₀.₅Ga₀.₅As(001)", "series": ["the passivants of one bond (at As100–As103, one of the stack's own As–As bonds) in a stack of Al₂O₃ on As-terminated In₀.₅Ga₀.₅As(001), by the passivant"], "model": "The clean cell has 247 atoms and is 11.8 × 11.7 Å in the plane. It repeats 20 Å of In₀.₅Ga₀.₅As and 12 Å of amorphous Al₂O₃, with no vacuum. The cell is a periodic stack of 20 Å of In₀.₅Ga₀.₅As(001), at its own r²SCAN lattice in the plane, and 12 Å of amorphous Al₂O₃, of about 3.2 g/cm³. The alloy is ordered, with In and Ga in alternate planes that are normal to the interface. The channel's two faces have 13 As–Al and 4 As–H bonds, and 4 As–As between their own atoms. The film has just enough oxygen to close every shell. The learned potentials NEP89 and PET-MAD melted the film and cooled it over about 110 ps, with restraints that kept the faces' chosen bonds, the layers and a small dipole, and kept it from crystallising. It was chosen from several such quenches for a clean gap and a weak field in the channel, in r²SCAN. r²SCAN made and undid 12 defects in it, to let it settle, and relaxed its atoms and its period. A real interface has many local structures, and this is only one model. Its faces' As was allowed to bond to the film's metal but not to O, which sets a large dipole. Seven As atoms there are threefold. In HSE06 the film's bands, and probably its defects' levels with them, lie 1.7 eV lower against the channel than on a cation-terminated (001) face, and the barrier for electrons is 1.1 eV in place of 2.8. Measured barriers are nearer the latter.", "method": "Plane-wave PAW DFT in our DFT code, with waves that fade out about a cutoff of 510 eV and end at 561, the one k-point (¼, ¼, ¼) and 0.01 eV of Gaussian smearing. The meta-GGA r²SCAN and the screened hybrid HSE06 each relaxed all the atoms, at a fixed lattice. The learned potential PET-MAD, which knows no charge, relaxed 44 starts of the bare defect and 54 with the passivant, and proposed their forms. Rough neutral single points, and then the relaxed states' orbitals, suggested which charges could be stable with the Fermi level between about -1.6 and 1.4 eV on HSE06's scale below. No charge past ±4 was tried, nor past ±2 in a cell that differs from the clean one only by an O atom or an added H. r²SCAN relaxed the likeliest forms, and any that were built by rule, with the charge +2, +1 or 0 when bare and +2, +1, 0, −1 or −2 with the passivant. In each charge that the bare defect or the passivated one held, it also relaxed any new form among the lowest two that another learned potential found from those forms and 32 or more distortions. For the bare and the passivated defect that search had two rounds, whose starts and forms are counted together, repeats included. The second had more and other distortions, and handed up to twice as many forms to r²SCAN. HSE06 relaxed the lowest of them, and further starts. Each charge's lowest state was then solved again with a free spin and a search for lower electronic states. A charge counts only if it stays at the defect, and its periodic images are removed by this study's own solution of Komsa and Pasquarello's model for layered dielectrics. The single points are only of the charges that HSE06 holds. So small a cell can't show a shallow level. A layer's band edges are calculated apart, in the same functional on a k-mesh, and lined up by the potential at its inner atoms. They are the bulk material's, and lack a thin layer's confinement, though a monolayer's are those of the lone sheet. A crystal's have r²SCAN's shift from spin–orbit coupling, which nothing else has, and a glass's lie in the tails of its bands. No energy has vibrations or temperature.", "known_errors": "Against 10 measured activation energies of H₂'s reaction with dangling bonds and of the H's loss, with zero-point terms, HSE06 was 0.35 eV off on average (16% of their size). That missed our marks, but beat predicting no change between like cases. The others' mean misses were: HISS 0.36 eV (17%), r²SCAN 0.39 eV (18%). At the Si and Ge of a channel, its barriers counted from H₂ in the gas were on average 0.33 eV too low (21%), and its energies to free an H atom 0.48 eV too high (18%). Some of the measured barriers count from H₂ dissolved in the oxide, which could move that first error by 0.1 eV (6%) either way. Those are all in Si, SiGe, SiC or SiO₂, and no other material's, passivant's or step's energy was checked. r²SCAN's anharmonic X–H stretches were on average 2.6% from 12 measured ones, some of them on free surfaces. That failed our check, as it did no better between like cases than predicting no change. Against 10 measured levels of dangling bonds at Si and SiC under SiO₂, HSE06 was 0.58 eV off on average (28% of the gap). That failed our check, as it did no better between like cases than predicting no change. On Si its +1/0 levels were on average 0.31 eV too low (28%), and its 0/−1 levels 0.13 eV too high (12%). On SiC those of a C adatom over a second-layer C, which may not be the measured centre, were 2.01 eV too high (62%). Against 46 measured levels of main-group defects in bulk crystals, placed in the middle of such stacks' channels, HSE06 gave a value for 43, and was 0.13 eV off on average (7% of the gap). That missed our marks, but beat predicting no change between like cases. Against 24 measured levels of transition metals placed likewise, HSE06 was 0.18 eV off on average (13% of the gap). That passed our check. Against 9 measured levels in insulators, which are less surely assigned, HSE06 gave a value for 7, and was 0.54 eV off on average (8% of the insulator's calculated gap), mostly too low. That missed our marks, but beat predicting no change between like cases. Against 36 measured valence offsets at insulators, HSE06 was 0.73 eV off on average (36% of their size), mostly too low. That missed our marks, but beat predicting no change between like cases. HSE06's isotropic hyperfine couplings were a median of 22% from 9 measured ones. That missed our marks, but beat predicting no change between like cases. This stack's HSE06 barrier for holes from In₀.₅Ga₀.₅As into amorphous Al₂O₃, as a mean over its interfaces, is 1.17 eV (44%) over one laboratory's measurement. This stack's HSE06 barrier for electrons from the valence edge of In₀.₅Ga₀.₅As into amorphous Al₂O₃, as a mean over its interfaces, is 1.76 eV (52%) under the median of 2 laboratories' measurements. A 4×4 k-mesh moved r²SCAN's formation energies of seven defects by up to 0.03 eV (about 1%) in a stack on Si that is 12 Å wide, and a Si vacancy's by 0.18 eV (about 5%) in one of 11 Å. The search for forms had one round unless the method says two, and it can miss a lower one, above all in a glass. After one round, a harder search put some charge over 0.1 eV lower in r²SCAN in 18 of 70 random defects, by 0.55 eV on average (19% of those formation energies) and up to 1.3. After two, a third round did so in 8 of 50 others, by 0.47 eV on average (23% of those formation energies) and up to 1.0. A state with fewer than two unpaired electrons had our DFT code's light search for lower electronic states, and its standard one lowered none of 180 such states. In 139 defects, VASP's r²SCAN levels on the same structures differed by 0.02 eV on average (0.8% of the first layer's HSE06 gap). In 73 cases drawn at random, a wider search from another seed found a passivated form over 0.1 eV lower in r²SCAN for 21, by up to 3.44 eV (74% of its binding energy). In 69 cases, VASP's r²SCAN binding energy on the same structures differed by 0.03 eV on average (0.5%).", "notes": ["In HSE06's charge +2 the named bond is still whole, and another has broken.", "At a level outside the gap of In₀.₅Ga₀.₅As, one of the two charges would in time give its carrier to those bands. It stays at the defect here, since this thin cell's gap is wider or its own atoms hold it.", "With the passivant: In HSE06 these atoms have left their sites in the clean stack, by up to 1.7 Å: in charge +2, As97 and As102; in charge +1 and 0, As100. The energies and levels of such a charge include that rearrangement.", "With the passivant: In charge +1 the atoms ended in different forms in HSE06 and r²SCAN, so part of their difference is one of structure."], "conventions": "Edges, levels and orbitals count from each functional's own valence edge of In₀.₅Ga₀.₅As, where that layer comes nearest to the bare defect. A built-in field makes that edge vary with depth, which moves any energy that changes the charge. A binding energy is what it takes to remove the passivant, and a reaction energy is negative where passivation gives energy off. An energy at an edge or at mid-gap has the Fermi level there in In₀.₅Ga₀.₅As, and each defect in its lowest held charge. Atoms keep their numbers in the clean stack, added ones follow those, and z runs across the layers. Each near atom is at its periodic image nearest the defect, so a bond may cross the cell's edge. An IAO charge is an atom's charge in our DFT code's intrinsic atomic orbitals.", "band_edges_eV": {"HSE06": {"In₀.₅Ga₀.₅As": {"valence": 0.0, "conduction": 0.52}, "amorphous Al₂O₃": {"valence": -4.07, "conduction": 1.37}}, "HISS": {"In₀.₅Ga₀.₅As": {"valence": 0.0, "conduction": 0.84}, "amorphous Al₂O₃": {"valence": -4.67, "conduction": 1.84}}, "TASK": {"In₀.₅Ga₀.₅As": {"valence": 0.0, "conduction": 0.83}, "amorphous Al₂O₃": {"valence": -3.77, "conduction": 2.35}}, "r²SCAN": {"In₀.₅Ga₀.₅As": {"valence": 0.0, "conduction": 0.19}, "amorphous Al₂O₃": {"valence": -3.41, "conduction": 0.96}}, "G₀W₀ from HSE06, in the bulk crystal, on HSE06's scale, with no like correction to the defect's levels": {"known_error": "G₀W₀'s edges aren't shown to be better than the hybrids'. It has no vertex terms or vibrations, its gap of Si is 1.41 eV, or 26% over the 1.12 measured at room temperature, and a start from r²SCAN made seven crystals' gaps 6 to 15% narrower.", "In₀.₅Ga₀.₅As": {"valence": -0.53, "conduction": 0.14}}}, "binding_energy_eV": {"against a free H atom and a free F atom": {"with both in charge +2": {"HSE06": 7.28, "HISS": 7.61}, "with both in charge +1": {"HSE06": 7.37, "HISS": 7.61, "r²SCAN": 6.58}, "with both in charge 0": {"HSE06": 7.46, "HISS": 7.8, "r²SCAN": 7.77}, "at the valence edge": {"HSE06": 7.46, "HISS": 7.73, "r²SCAN": 7.77}, "at mid-gap": {"HSE06": 7.46, "HISS": 7.8, "r²SCAN": 7.77}, "at the conduction edge": {"HSE06": 7.46, "HISS": 7.8, "r²SCAN": 7.77}}}, "reaction_energy_at_mid-gap_eV": {"exchanging atoms with H₂ molecules and F₂ molecules": {"HSE06": -4.42, "HISS": -4.89, "r²SCAN": -4.58}, "from HF": {"HSE06": -1.52, "HISS": -1.85, "r²SCAN": -1.76}}, "effect on the gap of In₀.₅Ga₀.₅As": {"bare, it is neutral across the gap; with the passivant, it is neutral across the gap": ["HSE06", "TASK", "r²SCAN"], "bare, it has a deep level in the gap; with the passivant, it is neutral across the gap": ["HISS"]}, "lowest_held_charges_as_the_Fermi_level_rises_through_that_gap": {"bare": {"HSE06": ["0"], "HISS": ["+1", "0"], "TASK": ["0"], "r²SCAN": ["0"]}, "passivated": {"HSE06": ["0"], "HISS": ["0"], "TASK": ["0"], "r²SCAN": ["0"]}}, "charge_transition_levels_eV": {"bare": {"+2/+1": {"HSE06": -0.19, "HISS": -0.19, "TASK": -0.32}, "+1/0": {"HSE06": -0.18, "HISS": 0.07, "TASK": -0.2, "r²SCAN": -0.34}}, "passivated": {"+2/+1": {"HSE06": -0.29, "HISS": -0.19, "TASK": -0.79, "r²SCAN": 0.49}, "+1/0": {"HSE06": -0.27, "HISS": -0.12, "TASK": -0.44, "r²SCAN": -1.53}, "0/−2": {"HSE06": 1.19, "HISS": 1.38, "TASK": 1.12, "r²SCAN": 0.97}}}, "agreement_of_the_functionals": {"spread_of_the_binding_energy_at_mid-gap": "0.34 eV, or 5% of HSE06's binding energy", "all_give_the_reaction_with_the_elements_one_sign": true}, "bare_at_mid-gap_in_HSE06": [{"charge": "0", "net_spin_moment_mu_B": 0, "atoms": [{"atom": "As100", "bonds_angstrom": {"As103": 2.523, "Ga92": 2.531, "In93": 2.626}, "bond_angles_degrees": [96.9, 97.4, 105.5], "iao_charge": -0.14, "iao_charge_in_the_clean_stack": -0.14}, {"atom": "As103", "bonds_angstrom": {"Al171": 2.424, "As100": 2.523, "Ga96": 2.638, "In95": 2.66}, "bond_angles_degrees": [90.1, 107.3, 110.3, 111.0, 115.7, 119.7], "iao_charge": -0.18, "iao_charge_in_the_clean_stack": -0.18}], "distances_across_the_defect_angstrom": {"As100–As103": 2.52}, "largest_move_of_a_host_atom_angstrom": {"within 5 Å": 0.0, "beyond": 0.01}, "included_correction_for_periodic_images_eV": 0.0}], "passivated_in_HSE06": [{"charge": "+2", "net_spin_moment_mu_B": 0, "atoms": [{"atom": "H248", "bonds_angstrom": {"As100": 1.519}, "iao_charge": -0.02}, {"atom": "F249", "bonds_angstrom": {"Al114": 1.668}, "iao_charge": -0.55}, {"atom": "As100", "bonds_angstrom": {"H248": 1.519, "As103": 2.458, "Ga92": 2.561, "In93": 2.682}, "bond_angles_degrees": [100.3, 104.4, 108.3, 113.5, 114.5, 115.0], "iao_charge": 0.1, "iao_charge_in_the_clean_stack": -0.14}, {"atom": "As103", "bonds_angstrom": {"As100": 2.458, "Al171": 2.474, "Ga96": 2.659, "In95": 2.699}, "bond_angles_degrees": [95.8, 102.3, 112.9, 113.1, 113.7, 117.3], "iao_charge": -0.15, "iao_charge_in_the_clean_stack": -0.18}, {"atom": "As102", "bonds_angstrom": {"Al162": 2.451, "As97": 2.527, "Ga94": 2.631, "In91": 2.653}, "bond_angles_degrees": [89.9, 98.8, 104.1, 111.0, 113.2, 138.7], "iao_charge": -0.1, "iao_charge_in_the_clean_stack": -0.33}, {"atom": "Al114", "bonds_angstrom": {"F249": 1.668, "O132": 1.744, "O246": 1.748, "O191": 1.784}, "bond_angles_degrees": [92.3, 103.5, 109.0, 109.8, 111.9, 128.6], "iao_charge": 1.44, "iao_charge_in_the_clean_stack": 1.11}, {"atom": "Al184", "bonds_angstrom": {"O215": 1.724, "O187": 1.75, "O172": 1.78, "O221": 1.814}, "bond_angles_degrees": [91.3, 91.8, 96.8, 111.8, 127.0, 130.8], "iao_charge": 1.38, "iao_charge_in_the_clean_stack": 1.35}, {"atom": "O214", "bonds_angstrom": {"Al179": 1.787, "Al113": 1.841, "Al135": 1.859}, "bond_angles_degrees": [103.3, 121.3, 126.5], "iao_charge": -0.9, "iao_charge_in_the_clean_stack": -0.86}], "distances_across_the_defect_angstrom": {"As100–As103": 2.46}, "new_bonds_angstrom": {"As97–As102": 2.53, "As100–H248": 1.52, "Al114–F249": 1.67}, "broken_bonds_angstrom": {"As102–Al114": 4.46, "Al184–O214": 2.8}, "largest_move_of_a_host_atom_angstrom": {"within 5 Å": 1.75, "beyond": 1.49}, "included_correction_for_periodic_images_eV": 0.19}, {"charge": "+1", "net_spin_moment_mu_B": 1, "atoms": [{"atom": "H248", "bonds_angstrom": {"As103": 1.512}, "iao_charge": -0.01}, {"atom": "F249", "bonds_angstrom": {"Al117": 1.869, "Al119": 1.952}, "bond_angles_degrees": [95.8], "iao_charge": -0.55}, {"atom": "As100", "bonds_angstrom": {"As97": 2.426, "Ga92": 2.485, "In93": 2.672}, "bond_angles_degrees": [104.9, 106.9, 112.1], "iao_charge": 0.1, "iao_charge_in_the_clean_stack": -0.14}, {"atom": "As103", "bonds_angstrom": {"H248": 1.512, "Al171": 2.463, "Ga96": 2.519, "In95": 2.64}, "bond_angles_degrees": [97.4, 98.9, 102.6, 114.5, 117.2, 120.1], "iao_charge": -0.11, "iao_charge_in_the_clean_stack": -0.18}, {"atom": "O139", "bonds_angstrom": {"Al189": 1.72, "Al223": 1.76, "Al158": 2.056}, "bond_angles_degrees": [88.1, 90.7, 140.9], "iao_charge": -0.92, "iao_charge_in_the_clean_stack": -0.89}, {"atom": "Al155", "bonds_angstrom": {"O243": 1.735, "O226": 1.743, "O174": 1.754, "O164": 1.808}, "bond_angles_degrees": [88.2, 103.6, 112.5, 113.1, 113.6, 120.7], "iao_charge": 1.39, "iao_charge_in_the_clean_stack": 1.34}, {"atom": "Al184", "bonds_angstrom": {"O215": 1.72, "O187": 1.732, "O172": 1.774, "O221": 1.806}, "bond_angles_degrees": [89.6, 91.3, 96.8, 112.6, 128.1, 129.8], "iao_charge": 1.38, "iao_charge_in_the_clean_stack": 1.35}, {"atom": "O214", "bonds_angstrom": {"Al179": 1.806, "Al135": 1.851, "Al113": 1.871}, "bond_angles_degrees": [104.0, 116.0, 127.0], "iao_charge": -0.89, "iao_charge_in_the_clean_stack": -0.86}], "distances_across_the_defect_angstrom": {"As100–As103": 4.39}, "new_bonds_angstrom": {"As97–As100": 2.43, "As103–H248": 1.51, "Al117–F249": 1.87, "Al119–F249": 1.95, "O137–Al138": 2.1, "O139–Al158": 2.06}, "broken_bonds_angstrom": {"As100–As103": 4.39, "O139–Al155": 3.12, "Al184–O214": 2.76}, "largest_move_of_a_host_atom_angstrom": {"within 5 Å": 1.54, "beyond": 0.58}, "hirshfeld_spins": {"As100": 0.55, "As82": 0.09}, "hyperfine_couplings_MHz": [{"atom": "As100", "isotope": "As-75", "isotropic": 166.6, "principal_values": [-35.9, -35.2, 570.9]}, {"atom": "In93", "isotope": "In-115", "isotropic": -192.6, "principal_values": [-216.4, -210.7, -150.6]}, {"atom": "F249", "isotope": "F-19", "isotropic": 113.5, "principal_values": [92.3, 92.6, 155.5]}, {"atom": "Ga92", "isotope": "Ga-69", "isotropic": -95.0, "principal_values": [-104.9, -103.3, -76.8]}], "localised_orbitals": [{"eV": 0.01, "spin": "down", "filling": 0.0, "share_on_the_near_atoms": 0.73, "largest_shares": {"As100": 0.43, "As82": 0.08}}], "included_correction_for_periodic_images_eV": 0.01}, {"charge": "0", "net_spin_moment_mu_B": 0, "atoms": [{"atom": "H248", "bonds_angstrom": {"As103": 1.513}, "iao_charge": 0.0}, {"atom": "F249", "bonds_angstrom": {"Al117": 1.881, "Al119": 1.884}, "bond_angles_degrees": [97.6], "iao_charge": -0.54}, {"atom": "As100", "bonds_angstrom": {"Ga92": 2.445, "As97": 2.459, "In93": 2.634}, "bond_angles_degrees": [99.3, 100.0, 100.3], "iao_charge": -0.07, "iao_charge_in_the_clean_stack": -0.14}, {"atom": "As103", "bonds_angstrom": {"H248": 1.513, "Al171": 2.464, "Ga96": 2.526, "In95": 2.641}, "bond_angles_degrees": [97.2, 98.6, 102.1, 114.7, 117.3, 120.4], "iao_charge": -0.12, "iao_charge_in_the_clean_stack": -0.18}, {"atom": "Al184", "bonds_angstrom": {"O215": 1.721, "O187": 1.745, "O172": 1.778, "O221": 1.826}, "bond_angles_degrees": [89.4, 90.7, 96.9, 109.7, 129.1, 130.6], "iao_charge": 1.38, "iao_charge_in_the_clean_stack": 1.35}, {"atom": "O214", "bonds_angstrom": {"Al179": 1.804, "Al135": 1.852, "Al113": 1.886}, "bond_angles_degrees": [104.0, 114.4, 125.6], "iao_charge": -0.89, "iao_charge_in_the_clean_stack": -0.86}], "distances_across_the_defect_angstrom": {"As100–As103": 4.31}, "new_bonds_angstrom": {"As97–As100": 2.46, "As103–H248": 1.51, "Al117–F249": 1.88, "Al119–F249": 1.88}, "broken_bonds_angstrom": {"As100–As103": 4.31, "Al184–O214": 2.65}, "largest_move_of_a_host_atom_angstrom": {"within 5 Å": 1.45, "beyond": 0.24}, "included_correction_for_periodic_images_eV": -0.01, "near_atoms_angstrom": {"H248": [0.72, -0.24, -0.94], "As100": [-1.57, 1.45, -0.43], "F249": [-0.85, 0.14, 2.03], "As103": [1.7, -1.35, -0.65], "O145": [1.78, 0.47, 1.97], "Al171": [1.8, -1.31, 1.82], "Al117": [0.33, 1.53, 2.52], "In93": [0.37, 2.53, -1.84], "Ga92": [-2.54, -0.05, -2.11], "O151": [0.47, -1.69, 3.07], "O201": [-0.68, 2.9, 2.21], "In95": [0.32, -3.36, -1.66], "Al119": [-0.95, -0.71, 3.7], "As84": [-1.2, -1.85, -3.2], "As87": [2.18, 1.15, -3.21], "O246": [1.76, -3.28, 1.68], "Ga96": [3.67, -0.4, -1.91], "O232": [-0.26, 0.95, 4.11], "O170": [-2.49, -1.64, 3.27], "O191": [3.65, -1.66, 2.26], "As97": [-3.2, 3.29, -0.53], "In79": [0.54, -0.41, -4.6], "Al179": [-0.68, 4.49, 2.71], "Al113": [-3.54, 3.64, 1.89], "Al135": [-2.08, -5.18, 1.29], "O228": [-3.21, 0.3, 4.86], "O214": [-2.34, 5.04, 2.3], "O172": [-0.79, 5.27, 4.39], "O215": [-3.14, -4.37, 4.38], "Al184": [-2.4, -5.86, 4.82], "O187": [-3.87, 5.04, 5.24], "O221": [-1.9, -5.81, 6.57]}}, {"charge": "−2", "net_spin_moment_mu_B": 0, "atoms": [{"atom": "H248", "bonds_angstrom": {"As100": 1.525}, "iao_charge": -0.02}, {"atom": "F249", "bonds_angstrom": {"Al117": 1.805, "Al119": 1.877}, "bond_angles_degrees": [97.1], "iao_charge": -0.53}, {"atom": "As100", "bonds_angstrom": {"H248": 1.525, "Ga92": 2.442, "In93": 2.56, "Al117": 2.796}, "bond_angles_degrees": [92.0, 93.5, 99.7, 105.5, 111.3, 140.4], "iao_charge": -0.11, "iao_charge_in_the_clean_stack": -0.14}, {"atom": "As103", "bonds_angstrom": {"Ga96": 2.433, "Al171": 2.46, "In95": 2.604, "Al114": 2.663}, "bond_angles_degrees": [62.1, 104.5, 107.0, 120.2, 123.4, 125.4], "iao_charge": -0.34, "iao_charge_in_the_clean_stack": -0.18}, {"atom": "Al117", "bonds_angstrom": {"O201": 1.718, "F249": 1.805, "O232": 1.827, "O145": 1.876, "As100": 2.796}, "iao_charge": 1.29, "iao_charge_in_the_clean_stack": 1.3}, {"atom": "O220", "bonds_angstrom": {"Al225": 1.711, "Al236": 1.717}, "bond_angles_degrees": [116.4], "iao_charge": -0.96, "iao_charge_in_the_clean_stack": -0.92}, {"atom": "O137", "bonds_angstrom": {"Al178": 1.793, "Al192": 1.861, "Al138": 1.982}, "bond_angles_degrees": [91.3, 118.0, 142.8], "iao_charge": -0.88, "iao_charge_in_the_clean_stack": -0.89}, {"atom": "Al157", "bonds_angstrom": {"O132": 1.761, "O168": 1.795, "O125": 1.812, "O154": 1.872}, "bond_angles_degrees": [96.4, 96.9, 98.2, 102.7, 107.6, 150.4], "iao_charge": 1.34, "iao_charge_in_the_clean_stack": 1.31}], "distances_across_the_defect_angstrom": {"As100–As103": 4.11}, "new_bonds_angstrom": {"As100–Al117": 2.8, "As100–H248": 1.52, "As103–Al114": 2.66, "Al117–F249": 1.8, "Al119–F249": 1.88, "O137–Al138": 1.98}, "broken_bonds_angstrom": {"As100–As103": 4.11, "Al117–O220": 2.81, "O137–Al157": 2.35, "Al155–O164": 2.84}, "largest_move_of_a_host_atom_angstrom": {"within 5 Å": 1.26, "beyond": 0.51}, "localised_orbitals": [{"eV": -0.05, "spin": "both", "filling": 1.0, "share_on_the_near_atoms": 0.61, "largest_shares": {"As103": 0.22, "As97": 0.19, "As102": 0.05, "H248": 0.04}}], "included_correction_for_periodic_images_eV": 0.12}], "hydrogen's_vibrations_in_r²SCAN": {"charge": "0", "stretches_with_only_that_bond's_atoms_moving_per_cm": [{"bond": "As103–H248", "length_angstrom": 1.512, "with_H": {"harmonic": 2155, "anharmonic_fundamental": 2063}, "with_D": {"harmonic": 1534, "anharmonic_fundamental": 1488}}]}, "higher_forms_with_the_passivant": {"charge +1": {"HSE06": [{"eV_higher": 1.06, "net_spin_moment_mu_B": 1, "new_bonds_angstrom": {"As100–H248": 1.52, "Al114–F249": 1.65}, "broken_bonds_angstrom": {"As102–Al114": 4.5, "Al184–O214": 2.54}}, {"eV_higher": 1.17, "net_spin_moment_mu_B": 1, "new_bonds_angstrom": {"As100–H248": 1.52, "Al114–F249": 1.65}, "broken_bonds_angstrom": {"As102–Al114": 4.11}}], "r²SCAN": [{"eV_higher": 0.08, "net_spin_moment_mu_B": 1, "new_bonds_angstrom": {"As100–H248": 1.52, "Al114–F249": 1.7}, "broken_bonds_angstrom": {"As102–Al114": 4.04}}]}, "charge 0": {"HSE06": [{"eV_higher": 0.15, "net_spin_moment_mu_B": 0, "new_bonds_angstrom": {"As97–As100": 2.48, "As103–H248": 1.52, "Al171–F249": 1.71}, "broken_bonds_angstrom": {"As100–As103": 4.78, "Al171–O191": 3.2, "Al184–O214": 2.51}}], "r²SCAN": [{"eV_higher": 0.13, "net_spin_moment_mu_B": 0, "new_bonds_angstrom": {"As97–As100": 2.49, "As103–H248": 1.52, "Al171–F249": 1.71}, "broken_bonds_angstrom": {"As100–As103": 4.75, "Al171–O191": 3.2, "Al184–O214": 2.52}}, {"eV_higher": 0.17, "net_spin_moment_mu_B": 0, "new_bonds_angstrom": {"As97–As100": 2.47, "As103–H248": 1.52, "Al117–F249": 1.88, "Al119–F249": 1.89}, "broken_bonds_angstrom": {"As100–As103": 4.67, "Al184–O214": 2.66}}, {"eV_higher": 0.35, "net_spin_moment_mu_B": 0, "new_bonds_angstrom": {"As97–As100": 2.45, "As103–H248": 1.52, "Al117–F249": 1.89, "Al119–O228": 2.27, "Al171–F249": 1.88}, "broken_bonds_angstrom": {"As100–As103": 4.73, "Al171–O191": 3.26, "Al184–O214": 2.7}}, {"eV_higher": 0.55, "net_spin_moment_mu_B": 0, "new_bonds_angstrom": {"Al114–F249": 1.95, "Al157–O191": 1.97, "O201–H248": 1.0, "Al210–F249": 1.82}}, {"eV_higher": 1.22, "net_spin_moment_mu_B": 0, "new_bonds_angstrom": {"As100–H248": 1.52, "Al114–F249": 1.74}}, {"eV_higher": 1.44, "net_spin_moment_mu_B": 0, "new_bonds_angstrom": {"As100–H248": 1.52, "Al114–F249": 1.68}, "broken_bonds_angstrom": {"As102–Al114": 4.44}}, {"eV_higher": 1.95, "net_spin_moment_mu_B": 0, "new_bonds_angstrom": {"As100–F249": 2.05, "As103–H248": 1.53, "Al117–F249": 1.84}, "broken_bonds_angstrom": {"As100–As103": 3.24}}, {"eV_higher": 2.47, "net_spin_moment_mu_B": 0, "new_bonds_angstrom": {"As100–F249": 1.82, "As103–H248": 1.52}, "broken_bonds_angstrom": {"As100–As103": 3.45}}]}, "charge −2": {"r²SCAN": [{"eV_higher": 0.35, "net_spin_moment_mu_B": 0, "new_bonds_angstrom": {"Al114–H248": 1.63, "Al117–F249": 1.8, "Al119–F249": 1.89, "O137–Al138": 2.01}, "broken_bonds_angstrom": {"Al117–O220": 2.92, "O137–Al157": 2.32, "Al155–O164": 2.86}}, {"eV_higher": 0.41, "net_spin_moment_mu_B": 0, "new_bonds_angstrom": {"As100–Al117": 2.67, "As103–H248": 1.57, "Al117–F249": 1.82, "Al119–F249": 1.87, "O137–Al138": 2.09}, "broken_bonds_angstrom": {"As100–As103": 3.18, "Al117–O220": 3.04, "Al155–O164": 2.86}}]}}, "charges_tried_and_not_held_with_the_passivant": {"HSE06": {"−1": "the charge or a change of bonds went elsewhere in the stack"}, "r²SCAN": {"−1": "the charge or a change of bonds went elsewhere in the stack"}}, "run_times": ["r²SCAN relaxation in our DFT code, 10 runs (247 atoms): 98 to 838 s each on 16 vCPUs (AMD EPYC).", "search of the defect's forms with the learned potential PET-MAD, 4 runs (247 to 249 atoms): 222 to 362 s each on 16 vCPUs (AMD EPYC).", "r²SCAN single point with a search for lower states in our DFT code, 3 runs (247 atoms): 100 to 141 s each on 32 vCPUs (AMD EPYC).", "r²SCAN rough single points on the proposed forms in our DFT code, 4 runs (247 to 249 atoms): 123 to 302 s each on 16 vCPUs (AMD EPYC, Intel Xeon).", "relaxations with a learned potential, and not DFT, 12 runs (247 to 249 atoms): 6 to 15 s each on one shared H100.", "HSE06 relaxation in our DFT code, 4 runs (247 atoms): 217 to 1,009 s each on 32 vCPUs (AMD EPYC).", "HSE06 single point with a search for lower states in our DFT code, 3 runs (247 atoms): 49 to 54 s each on one H200.", "HSE06 single point with a search for lower states in our DFT code, 5 runs (247 to 249 atoms): 52 to 62 s each on one H100.", "HISS single point with a search for lower states in our DFT code, 4 runs (247 atoms): 69 to 81 s each on one H200.", "TASK single point with a search for lower states in our DFT code, 4 runs (247 atoms): 102 to 189 s each on 32 vCPUs (AMD EPYC, Intel Xeon).", "r²SCAN relaxation in our DFT code, 36 runs (247 to 249 atoms): 15 to 69 s each on one H100.", "r²SCAN single point with a search for lower states in our DFT code, 6 runs (249 atoms): 15 to 19 s each on one H100.", "HSE06 relaxation in our DFT code, 8 runs (249 atoms): 23 to 118 s each on one H100.", "HISS single point with a search for lower states in our DFT code, 4 runs (249 atoms): 71 to 91 s each on one H100.", "TASK single point with a search for lower states in our DFT code, 4 runs (249 atoms): 15 to 19 s each on one H100.", "r²SCAN displacements of hydrogen in our DFT code (249 atoms): 1,098 s on 16 vCPUs (Intel Xeon Platinum 8124M)."]}